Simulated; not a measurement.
{"formula": "Pd6CuAl2", "space_group": "P4_2/mnm", "property": "Bader charges", "method": {"name": "r²SCAN, with Bader's analysis of the density", "program": "our DFT code", "known_error": "In our tests on over 100 crystals, our DFT code's and VASP's mean charges of an element differed by 0.01 e in the median, and by about 0.3 e at most, in perchlorates, where our DFT code's match a calculation with all the electrons."}, "notes": ["A Bader charge is not an oxidation state: in a salt it's usually smaller, and in an alloy it also counts how the atoms share the space.", "Our own script averages the atoms' charges, and gives any maximum of the density on a bond between two like atoms of a non-metal or metalloid to those atoms.", "Electrons between the atoms, as in an electride, count as an atom's unless the density has a maximum there."], "structure": {"cell": {"a": 7.892, "c": 4.088}, "sites": [["Pd", "4f", 0.3684, 0.3684, 0], ["Pd", "8i", 0.0229, 0.3238, 0], ["Cu", "2a", 0, 0, 0], ["Al", "4g", 0.3052, 0.6948, 0]], "relaxed_in": "r²SCAN", "starting_structure": "a calculated one from the Alexandria database"}, "values": {"mean_charges_e": {"Pd": -0.65, "Cu": 0.22, "Al": 1.85}, "mean_basin_volumes_Å3": {"Pd": 17.3, "Cu": 10.5, "Al": 6.5}}, "ground_state": {"method": "r²SCAN", "program": "our DFT code", "energy_above_hull_meV_per_atom": 16, "magnetic_order": "none"}, "notes_on_the_results": {"notes": ["The remaining notes are on the crystal's structure and ground state.", "The crystal lies 16 meV per atom above another structure of this formula, one from Alexandria in space group Fmmm."]}, "run_times": {"this_property": ["Our DFT code, r²SCAN single point with Bader charges (18 atoms, 350 k-points): 86 s on 4 vCPUs (Intel Xeon)."]}}